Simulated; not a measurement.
{"fragment": "Ru(cymene)(chd)", "formula": "RuC16H22", "covered_by": "cymene*, 1 in the cell, or 0.6 a nm²", "abbreviations": {"cymene": "p-cymene, C10H14", "chd": "1,3-cyclohexadiene, C6H8"}, "face": "Ru(0001)", "about": "Part of a network of reactions for the thermal atomic layer deposition of Ru on itself. The slab was cut from the crystal at rev-vdW-DF2's lattice (a = 2.711, c = 4.276 Å), and is 6.4 Å thick, with its lowest 50% of atoms held. In rev-vdW-DF2's tests of this slab with Cl, CO and an adatom, a finer k-mesh than the energies' moved an energy of adsorption by up to 0.01 eV (0.5%), a wider cell (where the site was the same) by 0.01 eV (0.6%), and more held layers by 0.07 eV (3.3%), where the percentages are of those energies' mean size.", "method": "Plane-wave PAW DFT in our DFT code. rev-vdW-DF2 made the structures and vibrations, from starts that learned potentials proposed, and r²SCAN+rVV10, optB88-vdW and RPBE are single points on those structures. optB88-vdW is close kin to rev-vdW-DF2, so their agreement shows little. RPBE has no dispersion, so it binds large fragments too weakly, to the slab and to each other. A star marks what is adsorbed. Energies are electronic, with no zero-point energy unless they say so. PET-MAD ran with D3 dispersion. The slab is Ru100, with its lowest 50 atoms held, in a cell of 1.59 nm² by 30 Å, with a dipole correction. Its k-mesh is 2×2 shifted for structures and 3×3 shifted for energies, which are extrapolated from a Gaussian smearing of 0.2 eV. Each energy had a search for lower electronic states. rev-vdW-DF2's also tested for a magnet, and the other methods have spin only where it found one. In a bond or a structure the slab's atoms are marked (s) and the layer's (l), and z is from the slab's highest atom under the layer alone. Atoms count as bonded within 1.22 times the sum of their covalent radii plus 0.1 Å, and hollows of different stacking aren't told apart. Wavenumbers are with the slab held still, so by the reduced mass the stretch of a bond to one of its atoms is too low, by up to about half where that atom is much the lighter. The layer is held still too, so the stretch of a heavy atom's bond to one of its light atoms can be several times too low. The layer's copies are spectators, and whatever the equation names is added to them. Every structure has that same count, which stay whole on the slab but are arranged anew, and its energy is taken against the layer alone, as its own search arranged it, which needn't be the lowest way. What is added can squeeze the spectators into the rest of a small cell, which can cost more than on a wide face at this coverage. Only a metal atom that is added, bare or in a complex, may bond to spectators, and not if one of its ligands is their like. Any other bond to one counts as another species, and so as another step. Whether such a layer would form, or last at a process's temperature, isn't tested here.", "the_layer_alone_in_rev-vdW-DF2": {"copies_by_their_bonds": {"C to 1 Ru (×5); H to 1 Ru": 1}}, "known_errors": ["Against 9 binding energies of H, O and small molecules on Ru, Rh and Ir, derived from measurements, the mean absolute error was 0.33 eV (29% of the mean size) in rev-vdW-DF2, 0.49 (43%) in r²SCAN+rVV10, 0.33 (29%) in optB88-vdW and 0.29 (25%) in RPBE. In rev-vdW-DF2, all of them were too strong. RPBE's error is mostly that of NH₃ and two alkanes, which it binds too weakly or not at all. In rev-vdW-DF2, 7 differences between them of over 0.2 eV (0.61 on average) were 25% off, and 100% had the right sign. So rev-vdW-DF2 missed our pass mark (0.2 eV and 25%, with differences under 50% off and 85% right in sign). Trends between faces are barely tested. No measured case had a halogen, a precursor or a large ligand, or was on Mo or a compound.", "In all 26 whole reactions that were checked against tabulated enthalpies (of metal halides, carbonyls and RuO₄), all four methods put the way from the gaseous precursor to the film too far uphill, by a mean 1.6 to 1.9 eV a molecule (47% to 57% of the mean size). Their spread doesn't show this error, and how it's shared among the steps is unknown.", "That check is of clean faces. Among spectators only two values were checked, water's binding among O on Ru and CO's barrier to burning among O on Rh (with 0.44 of a layer, against the measured 0.5), and the mean absolute error was 0.18 eV (20% of the mean size) in rev-vdW-DF2, 0.33 (37%) in r²SCAN+rVV10, 0.18 (21%) in optB88-vdW and 0.27 (30%) in RPBE. These are too few for a pass.", "A lower arrangement may exist. A fragment that is no step's reactant has seldom had such a start.", "Of 161 random states and tops on covered faces, a search twice as long from another seed found one lower by over 0.1 eV for 29 (18%), by 1.12 eV at most, and only a higher one for 25. It found one for 1 of the 2 that had none.", "In 14 random cases with no spin in the narrower cells, VASP's r²SCAN+rVV10 gave the saddles' heights over their two ends within 0.008 eV of this program's on average (1.0% of their mean size), and 0.04 eV at worst."], "search": "The learned potential PET-MAD relaxed 56 starts, and then 32 changes to the lowest. The starts brought the free molecule down onto the layer or into a hole in it, or took its poses from the clean face, so a lower form may lie behind a barrier. Another learned potential relaxed the lowest again. DFT relaxed 5 of the proposed structures.", "reaction": "Ru(cymene)(chd)(g) → Ru(cymene)(chd)*", "its_energy_eV": {"covered": {"rev-vdW-DF2": -1.49, "r²SCAN+rVV10": -1.94, "optB88-vdW": -1.52, "RPBE": 1.58, "range": "3.52 eV, 216% of their mean size (0.45 eV without RPBE)", "signs": "differ, but only by RPBE's"}, "clean": {"rev-vdW-DF2": -1.84, "r²SCAN+rVV10": -2.34, "optB88-vdW": -1.76, "RPBE": 1.03}}, "rise_from_the_clean_face_eV": {"rev-vdW-DF2": 0.34, "r²SCAN+rVV10": 0.4, "optB88-vdW": 0.24, "RPBE": 0.55, "range": "0.31 eV, 81% of their mean size (0.16 eV without RPBE)", "signs": "agree"}, "in_rev-vdW-DF2": {"bonded": "C to 1 Ru (×3); H to 1 Ru", "bonded_on_the_clean_face": "C to 1 Ru (×3); H to 1 Ru", "bonds_to_the_slab_Å": {"C6–Ru(s)": [2.25], "C9–Ru(s)": [2.27], "H13–Ru(s)": [1.95], "C22–Ru(s)": [2.3]}, "own_bonds_Å": {"Ru1–C6": 2.29, "C2–C6": 1.51, "Ru1–C7": 2.32, "C6–C7": 1.46, "Ru1–C9": 2.33, "C7–C9": 1.47, "Ru1–C11": 2.14, "C9–C11": 1.47, "C11–C12": 1.51, "C12–H13": 1.15, "C12–C14": 1.53, "C12–C18": 1.53, "Ru1–C22": 2.31, "C11–C22": 1.47, "Ru1–C24": 2.33, "C6–C24": 1.46, "C22–C24": 1.47, "Ru1–C26": 2.13, "Ru1–C28": 2.13, "C26–C28": 1.43, "Ru1–C30": 2.15, "C28–C30": 1.44, "C30–C32": 1.52, "C32–C35": 1.54, "Ru1–C38": 2.14, "C26–C38": 1.44, "C35–C38": 1.52}, "bader_charge_e": -0.23, "bader_charges_e": {"Ru1": 0.64, "C2": 0.02, "C6": -0.15, "C7": -0.16, "C9": -0.17, "C11": -0.07, "C12": 0.06, "C14": 0.02, "C18": 0.03, "C22": -0.18, "C24": -0.16, "C26": -0.11, "C28": -0.11, "C30": -0.11, "C32": 0.05, "C35": 0.05, "C38": -0.11}, "work_function_eV": {"the_layer_alone": 4.25, "with_it": 3.58}, "wavenumbers_cm-1": "34 38 47 58 70 83 99 100 139 153 158 163 179 192 206 231 235 247 253 270 332 340 361 377 391 404 412 438 452 459 481 516 557 560 571 614 636 717 762 778 780 810 828 838 841 843 856 860 874 883 911 920 940 948 981 992 1000 1005 1014 1019 1045 1050 1073 1090 1095 1119 1128 1155 1156 1202 1214 1218 1235 1256 1260 1293 1301 1305 1330 1332 1337 1355 1370 1376 1378 1385 1408 1414 1414 1422 1427 1434 1440 1447 1451 2372 2784 2896 2903 2905 2909 2934 2935 2953 2974 2978 2980 2986 2995 3011 3014 3015 3019 3062 3075 3084 3091", "to_the_nearest_spectators_Å": ["H16–H(l) 2.38"], "structure_Å": "Ru1 0.00 0.00 4.03; C2 2.38 -1.55 2.69; H3 3.32 -1.03 2.41; H4 2.38 -1.70 3.78; H5 2.40 -2.56 2.23; C6 1.18 -0.76 2.21; C7 -0.15 -1.37 2.16; H8 -0.22 -2.46 2.33; C9 -1.39 -0.59 2.26; H10 -2.28 -1.13 2.57; C11 -1.31 0.84 2.56; C12 -2.56 1.65 2.84; H13 -3.08 1.91 1.85; C14 -2.27 3.03 3.44; H15 -3.22 3.55 3.62; H16 -1.69 3.65 2.74; H17 -1.73 2.94 4.39; C18 -3.64 0.89 3.60; H19 -3.30 0.61 4.60; H20 -3.96 -0.01 3.06; H21 -4.53 1.53 3.69; C22 -0.03 1.50 2.27; H23 0.10 2.54 2.58; C24 1.19 0.70 2.15; H25 2.15 1.21 2.33; C26 -0.22 0.92 5.93; H27 -0.75 1.87 6.07; C28 -0.92 -0.33 5.91; H29 -2.01 -0.38 6.04; C30 -0.10 -1.46 5.60; H31 -0.62 -2.40 5.39; C32 1.26 -1.61 6.27; H33 1.12 -1.95 7.31; H34 1.83 -2.41 5.77; C35 2.03 -0.28 6.23; H36 2.95 -0.38 5.63; H37 2.36 0.02 7.24; C38 1.18 0.82 5.62; H39 1.70 1.77 5.42; Ru(s) 1.30 -0.68 -0.03; Ru(s) -1.46 -0.70 -0.01; Ru(s) -2.82 1.69 -0.08; Ru(s) -0.07 1.70 -0.02; H(l) -0.63 5.77 2.55"}, "run_times": ["a search for a fragment's layers with the learned potential PET-MAD (244 atoms): 3,726 s on 16 vCPUs (AMD EPYC).", "anneals by molecular dynamics, and relaxations with a learned potential, and not DFT (124 atoms): 136 s on one shared H100.", "relaxations with a learned potential, and not DFT, 2 runs (124 to 163 atoms): 2 to 3 s each on one shared H100.", "rev-vdW-DF2 relaxation of a slab in our DFT code, 10 runs (124 to 163 atoms): 252 to 2,920 s each on 16 vCPUs (AMD EPYC, Intel Xeon).", "a run of our DFT code that needed more memory, 3 runs (124 to 163 atoms): 437 to 1,409 s each on 16 vCPUs (AMD EPYC, Intel Xeon).", "rev-vdW-DF2 single point on a slab in our DFT code, with a search for lower electronic states, 3 runs (124 to 163 atoms): 344 to 1,315 s each on 32 vCPUs (AMD EPYC, Intel Xeon).", "a search for a fragment's poses with the learned potential PET-MAD (139 atoms): 688 s on 16 vCPUs (AMD EPYC).", "a search for a fragment's poses among spectators with the learned potential PET-MAD (163 atoms): 530 s on 16 vCPUs (AMD EPYC).", "r²SCAN+rVV10 single point on a slab in our DFT code, with a search for lower electronic states, 2 runs (124 to 163 atoms): 543 to 558 s each on 16 vCPUs (AMD EPYC).", "optB88-vdW single point on a slab in our DFT code, with a search for lower electronic states, 2 runs (124 to 163 atoms): 158 to 520 s each on 16 vCPUs (AMD EPYC, Intel Xeon).", "RPBE single point on a slab in our DFT code, with a search for lower electronic states, 2 runs (124 to 163 atoms): 294 to 390 s each on 16 vCPUs (Intel Xeon).", "rev-vdW-DF2 single point on a slab in our DFT code, with a search for lower electronic states (124 atoms): 71 s on 16 vCPUs (AMD EPYC).", "rev-vdW-DF2 force constants of an adsorbate by finite differences in our DFT code, 7 runs (163 atoms): 1,352 to 3,791 s each on 16 vCPUs (AMD EPYC, Intel Xeon)."]}